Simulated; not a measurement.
{"formula": "CoIrSb6", "space_group": "C2/m", "property": "relaxed structure and formation energy", "method": {"name": "r²SCAN", "program": "dft", "known_error": "On compounds other than oxides and halides in our tests, it missed measured formation enthalpies by 0.06 eV per atom and volumes by 1.6% on average. Its competing phases and elements may have used any of our builds. Put on one zero, their energies agreed within 0.13 meV per atom in nine of ten, but about one magnetic run in fifty ended in another state."}, "notes": ["A learned potential took the relaxation's first steps, and DFT finished it. No distortion of lower symmetry was looked for, except any that an order of spins or orbitals brings, so the crystal may be unstable against one.", "The values with spin–orbit coupling rest on a further run, with no atom moved. All the others leave it out.", "The hull is built from a list of measured and predicted phases of these elements, in the same method. Most of those were relaxed by a learned potential and then loosely by DFT, which in a few left the potential's cell as it was.", "In our tests the cohesive energies of 22 transition metals missed by 0.4 eV per atom on average, and a compound carries its elements' errors in proportion.", "A label such as Sb1 counts that element's sites, in the structure's order.", "Our list of phases has no other structure of this formula, so none was compared.", "r²SCAN puts the magnetic metals Cr, Fe and Co too low in energy beside many of their compounds, so one that has been made can seem unstable, most of all where that element is among its competing phases. In our tests, the formation energies of CoSb, Co₂P, Zr₂Co, HfCo₂, FeGe, FeSi and Cr₃Si lay about 0.1 to 0.2 eV per atom above measured ones, but those of Pt's alloys with Cr or Fe (CrPt₃, FePt, FePt₃ and Fe₃Pt) lay about as far below.", "Its two gaps alone don't show whether spin–orbit coupling has inverted the bands."], "caution": "Some of these results are doubtful; see the notes after them.", "structure": {"cell": {"a": 12.962, "b": 9.204, "c": 9.195, "beta": 134.78}, "sites": [["Co", "4e", 0.25, 0.25, 0], ["Ir", "4f", 0.25, 0.25, 0.5], ["Sb", "4i", 0.1526, 0, 0.3112], ["Sb", "4i", 0.1586, 0, 0.9919], ["Sb", "8j", 0.0064, 0.337, 0.6623], ["Sb", "8j", 0.163, 0.3442, 0.1572]], "relaxed_in": "r²SCAN", "before_relaxation": {"source": "a calculated one from the Alexandria database", "space_group": "C2/m", "cell": {"a": 13.042, "b": 9.262, "c": 9.256, "beta": 134.75}, "sites": [["Co", "4e", 0.25, 0.25, 0], ["Ir", "4f", 0.25, 0.25, 0.5], ["Sb", "4i", 0.1533, 0, 0.3111], ["Sb", "4i", 0.1595, 0, 0.992], ["Sb", "8j", 0.0068, 0.3369, 0.6635], ["Sb", "8j", 0.163, 0.3432, 0.1569]]}}, "values": {"formation_energy_eV_per_atom": -0.265, "energy_above_hull_meV_per_atom": 7, "cohesive_energy_eV_per_atom": 3.66, "band_gap_eV": 0.1, "gap_is_direct": true, "least_direct_gap_eV": 0.1, "density_g_per_cm3": 8.37, "volume_Å3_per_atom": 24.33, "magnetic_order": "none", "formation_energy_with_spin_orbit_eV_per_atom": -0.258, "band_gap_with_spin_orbit_eV": 0.11, "least_direct_gap_with_spin_orbit_eV": 0.11, "dimensions_of_bonding": 3, "is_polar": false, "nearest_neighbours_Å": {"Co–Sb": 2.53, "Ir–Sb": 2.61}, "neighbours": {"Co": "6 Sb (2 at 2.53, 2 at 2.54 and 2 at 2.57 Å) [octahedron, angles 84 to 96°]", "Ir": "6 Sb (2 at 2.61, 2 at 2.63 and 2 at 2.64 Å) [octahedron, angles 84 to 96°]", "Sb1": "2 Ir at 2.61 Å and 2 Sb at 2.86 and 2.99 Å", "Sb2": "2 Co at 2.57 Å (128° apart) and 2 Sb at 2.86 and 2.99 Å", "Sb3": "1 Co at 2.54 Å, 1 Ir at 2.63 Å and 2 Sb at 2.87 and 3.00 Å", "Sb4": "1 Co at 2.53 Å, 1 Ir at 2.64 Å and 2 Sb at 2.87 and 3.00 Å"}, "lowest_mixture_of_other_formulas": [{"formula": "IrSb3", "space_group": "Im-3", "share_of_atoms": 0.5, "formation_energy_eV_per_atom": -0.403, "structure_is_from": "the Materials Project"}, {"formula": "CoSb3", "space_group": "Im-3", "share_of_atoms": 0.5, "formation_energy_eV_per_atom": -0.142, "structure_is_from": "the Materials Project"}], "energy_above_that_mixture_meV_per_atom": 7}, "notes_on_the_results": {"notes": ["With a gap as narrow as this crystal's, r²SCAN can put the wrong valley lowest, as it does in Ge.", "The formation energy is relative to ferromagnetic fcc Co (lower in r²SCAN than its usual form), fcc Ir and rhombohedral Sb.", "The relaxed crystal is itself among the listed phases, one from Alexandria.", "No moments survive from a start with parallel spins.", "The band gap is direct, at Γ.", "In r²SCAN, a gap as narrow as this crystal's is often half the real one, or less."]}, "run_times": {"relaxation_and_ground_state": ["The learned potential PET-OMat, first guess at the structure, which DFT may not use (16 atoms): 9 s on 4 vCPUs (Intel Xeon).", "r²SCAN single point, 4 runs (16 atoms): from 9 s (32 k-points, light settings) to 39 s (3×3×3 k-mesh, spin-polarised) on 4 vCPUs (Intel Xeon), summing to 91 s.", "r²SCAN single point, 2 runs (16 atoms): 8 s (105 k-points) and 13 s (128 k-points) on 16 vCPUs (AMD EPYC).", "r²SCAN relaxation (16 atoms, 105 k-points, 6 steps): 21 s on 16 vCPUs (AMD EPYC).", "r²SCAN single point with band energies (16 atoms, 4×4×4 k-mesh, bands at 102 k-points): 38 s on 16 vCPUs (Intel Xeon).", "r²SCAN single point with band energies (16 atoms, 4×4×4 k-mesh, bands at 5 k-points): 33 s on 4 vCPUs (Intel Xeon).", "r²SCAN+SOC single point with band energies, 2 runs (16 atoms, 32 k-points): 26 s (bands at 12 k-points) and 27 s (with a search for the band edges over many further k-points) on 16 vCPUs (AMD EPYC).", "Together these used 44 vCPU-minutes."]}}